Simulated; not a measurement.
{"formula": "Mg2Pt3O8", "space_group": "C2/m", "property": "point defect", "of": {"defect": "O vacancy", "site": ["O", "4i", 0.1046, 0, 0.3645]}, "method": {"name": "HSE06 supercell at one k-point, with the atoms held where r²SCAN left them after a search in PBEsol, and corrected for its size", "program": "VASP 6.6.1, with our DFT code for the band gap and the permittivities, and pydefect 0.10.1 for the correction", "known_error": "Seven anion vacancies' levels were 0.5 eV from measured ones on average."}, "notes": ["A charge more negative than −2 would be unusual for this defect, and isn't counted.", "Each charge's spin was chosen at a k-point that splits degenerate levels, and in PBEsol unless another came close there, so a higher one may be the true one.", "The remaining notes are on the crystal's structure and ground state.", "In our tests on compounds of Rh, Ir, Pd, Pt or Au with oxygen or a halogen, the gap in r²SCAN was typically 30 to 50% narrower than HSE06's, which may itself be too wide."], "caution": "Some of these results are doubtful; see the notes after them.", "values": {"host_band_gap_eV": 3.04, "stable_charges": [0, -1, -2], "further_charges_may_be_stable": true, "transition_levels": [{"charges": "0/-1", "above_valence_band_eV": 2.13, "below_conduction_band_eV": 0.91}, {"charges": "-1/-2", "above_valence_band_eV": 2.72, "below_conduction_band_eV": 0.32}]}, "structure": {"cell": {"a": 9.634, "b": 6.03, "c": 5.297, "beta": 100.75}, "sites": [["Mg", "4i", 0.2976, 0, 0.9202], ["Pt", "2a", 0, 0, 0], ["Pt", "4h", 0, 0.2516, 0.5], ["O", "4i", 0.1046, 0, 0.3645], ["O", "4i", 0.3961, 0, 0.6274], ["O", "8j", 0.1224, 0.2276, 0.8574]], "relaxed_in": "r²SCAN", "starting_structure": "a calculated one from the Alexandria database"}, "ground_state": {"method": "r²SCAN", "program": "our DFT code", "energy_above_hull_meV_per_atom": 35, "magnetic_order": "none"}, "notes_on_the_results": {"notes": ["Charges from +2 to −4 were calculated, in a supercell of 78 atoms whose images lie 9.6 Å apart. There, at one mean-value k-point, away from Γ, VASP relaxed 19 defect structures with PBEsol, and then, with r²SCAN, the best at each charge that the defect held. A relaxation stops, often at its first step in the second functional, once it is predicted to gain under 4 meV more in the first or 8 meV in the second, and that gain is counted. One that runs out of steps may have up to 50 meV left. The size correction (after Kumagai and Oba) uses a static permittivity of 7.3 to 10.3 by axis. Of three sites it is on the one that is lowest at a charge of +2, by 0.60 and 1.18 eV in PBEsol. Its other charges were started only there, and on another site its levels may differ.", "VASP then ran HSE06 on five of the defect's structures and on the perfect cell, with the atoms held. Those are the states that were stable in r²SCAN or might become so, and the hybrid hasn't tested any other charge. The valence-band top is the perfect cell's highest level, moved by r²SCAN's step from its k-point to the true top, and the gap of 3.0 eV is HSE06's by our DFT code. These values leave out spin–orbit coupling, which widens the ground state's gap by 0.04 eV.", "The study in r²SCAN has these doubts. At a charge of −3, but for the move of the conduction-band bottom to HSE06's, electrons are bound hardly more deeply than in the perfect crystal, if at all, and may lie on the host. So that charge isn't counted. Whether a charge more negative than −1 is stable isn't known, since that turns on an energy that this method can't give. The hybrid ran only on its structures, so a level beside a charge of −3 isn't settled here either.", "As the Fermi level rises through the gap, the defect's charge seems to go from 0 to −1, then −2, then −3. (0/−1) lies 2.13 eV above the valence-band top and 0.91 eV below the conduction-band bottom. (−1/−2) lies 2.72 eV above the valence-band top and 0.32 eV below the conduction-band bottom. (−2/−3) isn't settled, and came out 2.74 eV above the valence-band top and 0.30 eV below the conduction-band bottom. No positive state was found to be stable in the gap.", "Counting from the valence-band top, the study from r²SCAN's energies, in the same gap, has (0/−1) at 2.19 eV; (−1/−3) at 2.76 eV. Not all of that study's levels are settled.", "At a charge of 0, its 3 nearest Pt (at first 2.02 Å away) move about 0.1 Å inwards. At a charge of −1, with one unpaired electron and 64% of the atoms' spin on one Pt and one O, its 3 nearest Pt (at first 2.02 Å away) move about 0.1 Å inwards. At a charge of −2, with two unpaired electrons and 67% of the atoms' spin on three Pt, its 3 nearest Pt (at first 2.02 Å away) move about 0.1 Å inwards. At a charge of −3, with one unpaired electron and 61% of the atoms' spin on one Pt and one O, its 3 nearest Pt (at first 2.02 Å away) move about 0.1 Å inwards.", "That near the conduction-band bottom, and at so high a charge, (−2/−3) may not lie in the gap at all, given the error of the correction for the cell's size. At a charge of −3 the defect has more electrons than its kind usually holds. The extra electrons may be trapped on the host's atoms beside it, and no run shows whether they would be lower if trapped far away.", "In the study in r²SCAN, the last electron at a charge of −2 is bound hardly more deeply, if at all, than one that traps itself in the perfect crystal, which gains 0.55 eV with its self-interaction avoided. So it may belong or pass to the host, and that charge may not be stable. In such a compound of Pt, HSE06's gap may be too wide as well as too narrow, and the levels' depths err with it.", "The remaining notes are on the crystal's structure and ground state.", "Another structure of this formula, one built by analogy with a form of Ca₂Pt₃O₈, in space group R-3m, lies 8 meV per atom below the crystal."]}, "run_times": {"this_property": ["Our DFT code, r²SCAN single point (13 atoms, 72 k-points): 11 s on 4 vCPUs (Intel Xeon).", "Our DFT code, HSE06 single point with band energies (13 atoms, 75 k-points, bands at 6 k-points): 98 s on 16 vCPUs (Intel Xeon).", "Our DFT code, r²SCAN single point with band energies (13 atoms, 135 k-points, bands at 4 k-points): 14 s on 4 vCPUs (Intel Xeon).", "Our DFT code, r²SCAN DFPT Γ-point phonons, permittivity and Born charges with their ground state (13 atoms, 5×5×5 k-mesh, further k-points of its own for the field's response): 51 s on 16 vCPUs (AMD EPYC).", "pydefect, finite-size charge corrections, 27 runs: 2 to 4 s each on 4 vCPUs, summing to 68 s.", "Its runs, timed or not, include those on the perfect crystal, and the semilocal search for the defect's structures."]}}